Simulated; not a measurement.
{"material": "amorphous P₂O₅ on monolayer WSe₂", "family": "amorphous insulators on monolayer channels", "design": {"channel": "WSe2", "host": "P", "guest": null, "share": 0.3, "nitrogen": 0}, "what": "band alignment of amorphous P₂O₅ and monolayer WSe₂, as the mean of 16 stacks", "method": "A stack is periodic, with one perfect trigonal prismatic sheet of 12 formula units between the two faces of a film of the insulator. The film was melted and quenched alone by the learned potential PET-MAD, with every mass set to 25 u, and four hydrogens on each face, which extra anions balance (two H₂O in an oxide). Restraints kept it within 21 Å, the anions apart, and each hydrogen on an anion near its face. That potential, with D3's dispersion, laid the sheet on the film and set the stack's height. Then r²SCAN+rVV10 relaxed its atoms for up to about eight steps at Γ, and r²SCAN at one other k-point lined up the sheet and the film's middle by the potentials at their atoms. The insulator's edges are medians over 6 cells of the glass alone, which PET-MAD quenched and r²SCAN relaxed. They are from PBE0 with 1/ε∞ of exact exchange, in one snapshot of PET-MAD's zero-point and 300 K vibrations. The sheet is cut from the 2H crystal, as r²SCAN+rVV10 relaxes that. Its edges are the free sheet's in HSE06, each moved as spin–orbit coupling moves r²SCAN's. The code is our DFT code, but for the crystal, the spin–orbit shifts and the glass's ε∞, which are VASP's. The optical permittivity is from r²SCAN in VASP.", "check_against_measurements": {"summary": "This method failed its check, against 20 barriers for holes by photoemission on MoS₂ and WS₂ of one or more layers. A change of insulator was 1.31 eV off (root mean square), where 0.5 was allowed and predicting no change gives 1.28. The values were 1.0 eV off, and the worst, one each of TiO₂ and ZnO, 2.5 eV. Three changes of channel on silica were 0.95 eV off, against 0.57. Six conduction edges by internal photoemission were from 0.4 eV too low to 1.4 eV too high. These figures are from before hydrogen was tethered to the anions in the melt. The channel's gap, which the barrier for electrons subtracts, is unchecked, as are the density, the permittivity and the bonds.", "properties": {}}, "caveats": ["The barriers rest on the dipoles of the film's faces, which the potential and the assumed amount of hydrogen set, and the standard errors leave that out. The potential feels no long-range field, and nothing keeps a film unpolarised. So a stack's barriers are for the film's middle, between faces whose own can differ by 2 eV. An insulator that is grown on a sheet may meet it quite differently, and its screening of the sheet's gap isn't included.", "A stack has a gap if r²SCAN gives it over 0.3 eV at its one k-point. The others are averaged in, and the mean is unsound if they are the majority.", "By our own rule, a cell is partly crystallised if its cations' strongest Bragg peak is over half a perfect crystal's. Glassy ones have 0.15 to 0.4 of it, and some lie between.", "The hybrid's gaps of these glasses can miss those of real films by about 2 eV either way. Silica's is 9.9 eV against a measured 8.9 (Afanas'ev and Stesmans, 2000).", "The quick quench leaves defects in some films, such as molecules of water, or silicon with under four anions."], "percent_of_stacks_with_a_gap": 87.5, "channel_gap_ev": 1.763, "values": {"electron_barrier_ev": 1.637, "hole_barrier_ev": 5.508, "insulator_gap_ev": 8.908, "density_g_cm3": 1.923, "optical_permittivity": 1.993}, "standard_errors_of_sampling": {"electron_barrier_ev": 0.334, "hole_barrier_ev": 0.349, "insulator_gap_ev": 0.166, "density_g_cm3": 0.064, "optical_permittivity": 0.037}, "standard_deviation_between_stacks_ev": 1.307, "with_the_glass_edges_from": {"r2scan": {"electron_barrier_ev": 0.5, "hole_barrier_ev": 2.72}, "hse06": {"electron_barrier_ev": 0.78, "hole_barrier_ev": 3.565}, "dielectric_dependent_pbe0_at_rest": {"electron_barrier_ev": 2.161, "hole_barrier_ev": 5.695}}, "partly_crystallised_but_counted_with_the_rest": {"stacks": "0 of 16", "cells_of_the_glass": "0 of 6"}, "estimate_for_four_sheets": {"how": "No such stack was calculated. Four free sheets' edges are placed by the potentials at their outermost sheet's atoms, in the monolayer's line-up. They are from a 6×6 k-mesh, which can widen the gap by about 0.1 eV.", "electron_barrier_ev": 1.753, "hole_barrier_ev": 5.565, "channel_gap_ev": 1.59}, "definitions": "The barrier for holes is the channel's valence edge less the insulator's, and that for electrons is the insulator's conduction edge less the channel's. By our own rule, the glass's valence edge passes over one filled level for every 20 anions, which in oxides usually puts it 0.2 to 0.7 eV under the highest, and with nitrogen can put it further. Its conduction edge passes over up to as many empty levels that are spread over fewer than ten atoms.", "run_times": ["r²SCAN and HSE06 on the channel in our DFT code, 2 runs (3 to 12 atoms): 24 to 45 s each on 16 vCPUs (AMD EPYC, Intel Xeon).", "melt, quench and vibrations of the glass with PET-MAD, 6 runs (112 atoms): 2,227 to 4,585 s each on 4 vCPUs (AMD EPYC).", "r²SCAN relaxation of the glass in our DFT code, 6 runs (112 atoms): 419 to 1,302 s each on 16 vCPUs (AMD EPYC, Intel Xeon).", "levels of the glass in our DFT code, once with HSE06 and twice with dielectric-dependent PBE0, 6 runs (112 atoms): 231 to 445 s each on 16 vCPUs (AMD EPYC, Intel Xeon).", "melt and quench of the film with PET-MAD, 16 runs (145 atoms): 1,246 to 2,628 s each on 4 vCPUs (AMD EPYC, Intel Xeon).", "relaxation of the sheet on the film with PET-MAD and D3, 16 runs (181 atoms): 452 to 1,243 s each on 4 vCPUs (AMD EPYC).", "r²SCAN+rVV10 relaxation of the stack in our DFT code, 16 runs (181 atoms): 85 to 375 s each on 16 vCPUs (AMD EPYC, Intel Xeon)."]}